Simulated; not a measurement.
{"fragment": "C2", "formula": "C2", "face": "NiSi₂(111)", "about": "Part of a network of reactions for the thermal atomic layer deposition of NiSi2 on itself. The slab was cut from the crystal at rev-vdW-DF2's lattice (a = 5.437 Å), and is 10.9 Å thick, with its lowest 50% of atoms held and Si outermost. In rev-vdW-DF2 it had the lowest surface energy of 18 endings of 9 low-index faces that aren't polar, each in its smallest cell, at chemical potentials midway between those of the film's equilibria with its two neighbouring solids. In rev-vdW-DF2's tests of this slab with Cl, CO and an adatom, a finer k-mesh than the energies' moved an energy of adsorption by up to 0.02 eV (2.5%), a wider cell (where the site was the same) by 0.009 eV (1.1%), and more held layers by 0.01 eV (1.2%), where the percentages are of those energies' mean size.", "method": "Plane-wave PAW DFT. rev-vdW-DF2 made the structures and vibrations, from starts that learned potentials proposed, and r²SCAN+rVV10, optB88-vdW and RPBE are single points on those structures. optB88-vdW is close kin to rev-vdW-DF2, so their agreement shows little, and RPBE has no dispersion, so it binds large fragments too weakly. A star marks what is adsorbed. Each fragment is alone in its cell on a clean face, where a film that grows is crowded and rough. Energies are electronic, with no zero-point energy unless they say so. The slab is Ni36Si72, with its lowest 54 atoms held, in a cell of 1.15 nm² by 25 Å, with a dipole correction. Its k-mesh is 2×2 shifted for structures and 3×3 shifted for energies, which are extrapolated from a Gaussian smearing of 0.2 eV. Each energy had a search for lower electronic states. rev-vdW-DF2's also tested for a magnet, and the other methods have spin only where it found one. Free molecules and solids were relaxed in rev-vdW-DF2 too, in cells and meshes of their own, and each method has one cutoff for them and the slab. Atoms count as bonded within 1.22 times the sum of their covalent radii plus 0.1 Å, and hollows of different stacking aren't told apart. Wavenumbers are with the slab held still, so by the reduced mass the stretch of a bond to one of its atoms is too low, by up to about half where that atom is much the lighter.", "search": "The learned potential PET-MAD relaxed 40 starts, which were made by docking it at random sites. It then tried 16 changes to the lowest. Another learned potential relaxed 48 more starts. DFT relaxed 2 of the proposed structures.", "known_errors": ["Against 9 binding energies of H, O and small molecules on Ru, Rh and Ir, derived from measurements, the mean absolute error was 0.33 eV (29% of the mean size) in rev-vdW-DF2, 0.49 (43%) in r²SCAN+rVV10, 0.33 (29%) in optB88-vdW and 0.29 (25%) in RPBE. In rev-vdW-DF2, all of them were too strong. RPBE's error is mostly that of NH₃ and two alkanes, which it binds too weakly or not at all. In rev-vdW-DF2, 7 differences between them of over 0.2 eV (0.61 on average) were 25% off, and 100% had the right sign. So rev-vdW-DF2 missed our pass mark (0.2 eV and 25%, with differences under 50% off and 85% right in sign). Trends between faces are barely tested. No measured case had a halogen, a precursor or a large ligand, or was on Mo or a compound.", "No measured case had B, Si, P, a bare cluster or a C–C scission, and the error in an energy of formation grows with each atom.", "A random 75 early fragments were searched again, about three times as hard and from another seed. In rev-vdW-DF2 that found a state over 0.1 eV lower (3% of a mean formation energy) in 6 of them, by at most 0.8 eV. The larger ones among them had had about 50 to 65 starts on PET-MAD, where later ones have 112."], "formation_energy_eV": {"reaction": "2 CH4(g) → C2* + 4 H2(g)", "rev-vdW-DF2": 4.53, "r²SCAN+rVV10": 4.89, "optB88-vdW": 4.44, "RPBE": 5.03, "range": "0.59 eV, 12% of their mean size (0.45 eV without RPBE)", "signs": "agree"}, "formation_energy_per_atom_eV": {"rev-vdW-DF2": 2.27, "r²SCAN+rVV10": 2.44, "optB88-vdW": 2.22, "RPBE": 2.52}, "in_rev-vdW-DF2": {"bonded": "C to 1 Ni and 1 Si (×2)", "bonds_to_the_slab_Å": {"C1–Si(s)": [1.85], "C1–Ni(s)": [2.2], "C2–Si(s)": [1.85], "C2–Ni(s)": [2.2]}, "own_bonds_Å": {"C1–C2": 1.27}, "bader_charge_e": -1.6, "bader_charges_e": {"C1": -0.8, "C2": -0.8}, "work_function_eV": {"clean": 4.74, "with_it": 4.86}, "d_band_centre_of_the_bonded_atoms_when_clean_eV": -2.67, "largest_move_of_a_slab_atom_Å": 0.12, "wavenumbers_cm-1": "218 278 342 431 554 1758", "structure_Å": "C1 0.00 0.00 1.25; C2 1.27 0.00 1.25; Ni(s) 0.64 0.72 -0.73; Si(s) -1.37 -0.43 0.08; Si(s) 2.64 -0.43 0.08"}, "run_times": ["a search for a fragment's poses with the learned potential PET-MAD (110 atoms): 219 s on 16 vCPUs (AMD EPYC).", "relaxations with a learned potential, and not DFT (110 atoms): 6 s on one shared H100.", "rev-vdW-DF2 relaxation of a slab, 3 runs (108 to 110 atoms): 33 to 133 s each on 16 vCPUs (AMD EPYC).", "rev-vdW-DF2 single point on a slab, with a search for lower electronic states, 3 runs (108 to 110 atoms): 17 to 313 s each on 16 vCPUs (AMD EPYC).", "r²SCAN+rVV10 single point on a slab, with a search for lower electronic states, 2 runs (108 to 110 atoms): 141 to 230 s each on 16 vCPUs (AMD EPYC).", "optB88-vdW single point on a slab, with a search for lower electronic states, 2 runs (108 to 110 atoms): 29 to 76 s each on 16 vCPUs (AMD EPYC).", "RPBE single point on a slab, with a search for lower electronic states, 2 runs (108 to 110 atoms): 36 to 61 s each on 16 vCPUs (AMD EPYC).", "rev-vdW-DF2 force constants of an adsorbate by finite differences in the DFT code (110 atoms): 338 s on 16 vCPUs (AMD EPYC)."]}